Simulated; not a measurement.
{"formula": "Ba3Au2Al7", "space_group": "R-3m", "property": "Mössbauer parameters", "of": {"nucleus": "197Au"}, "method": {"name": "r²SCAN", "program": "dft", "known_error": "Those of linear gold(I) were 11 to 38% too small, and those of square-planar gold(III) up to 1.9 mm/s off, most of all where the measured one is near zero."}, "notes": ["Spin–orbit coupling is left out, which can move the gradients at and beside Au. In our tests it moved some heavy elements' by next to nothing, and Bi's in Bi₂Se₃ by over half.", "The line was fitted to shifts from −1.47 to +2.45 mm/s, so one outside that range may be further off."], "structure": {"cell": {"a": 5.971, "c": 27.484}, "sites": [["Ba", "3a", 0, 0, 0], ["Ba", "6c", 0, 0, 0.1444], ["Au", "6c", 0, 0, 0.3369], ["Al", "3b", 0, 0, 0.5], ["Al", "18h", 0.1627, 0.8373, 0.2571]], "relaxed_in": "r²SCAN", "starting_structure": "a calculated one from the Alexandria database"}, "values": {"sites": {"Au": {"isomer_shift_mm_per_s": null, "quadrupole_splitting_mm_per_s": -2.01, "Vzz_1e21_V_per_m2": -19.0, "asymmetry": 0, "Vzz_axis": "along c"}}}, "ground_state": {"method": "r²SCAN", "program": "dft", "energy_above_hull_meV_per_atom": 101, "magnetic_order": "none"}, "notes_on_the_results": {"notes": ["The parameters are for atoms at rest. Velocities are for the γ ray of 77.3 keV. The splitting has the sign of eQVzz, for the ground level's tabulated quadrupole moment Q of +547 mb (Stone, IAEA, INDC(NDS)-0833, 2021).", "At Au the isomer shift comes out as +4.70 mm/s.", "By Löwdin's projections in the DFT code, Au's d orbitals hold 9.59 electrons, and dxy + dx²−y² − (dxz + dyz)/2 − dz² is +0.08, with z along the axis of Vzz. These counts move charge from anions to cations, so they compare only between sites with like neighbours, and to about 0.03 electron. A positive imbalance makes Vzz more positive, but uneven p orbitals, which aren't counted, often outweigh it.", "The isomer shift is against a source in Pt, from the density at the nucleus by a straight line that is fitted to the measured shifts of 12 sites. It misses those by nearly a fifth of their range, so the shift isn't given as a value."]}, "run_times": {"this_property": ["r²SCAN single point with electric field gradients (12 atoms, 864 k-points): 34 s on 4 vCPUs (Intel Xeon).", "r²SCAN single point with electric field gradients on a coarser k-mesh as a check (12 atoms, 338 k-points): 16 s on 4 vCPUs (Intel Xeon).", "r²SCAN single point (12 atoms, 338 k-points): 21 s on 4 vCPUs (AMD EPYC).", "Together these used 4.7 vCPU-minutes."]}}